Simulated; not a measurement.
{"formula": "Ga(NO2)(NO3)4", "space_group": "I-4", "property": "electric field gradients and quadrupole couplings", "method": {"name": "r²SCAN+rVV10", "program": "dft", "known_error": "In our tests on 74 crystals, 83 quadrupole couplings of various elements lay typically 10% from the measured ones, and within 25% four times in five, though small ones can be far off."}, "notes": ["The gradients are for atoms at rest. Vzz is the tensor's principal value of largest size. A coupling is the size of eQVzz/h, for the isotope's tabulated quadrupole moment Q (Stone, IAEA, INDC(NDS)-0833, 2021). A site's number counts its element's sites in the structure's order.", "The remaining notes are on the crystal's structure and ground state.", "A real form can lie above another if it is made at high pressure or temperature. DFT can also misrank two forms, as r²SCAN puts rutile above anatase, and hcp Co above bcc.", "In a crystal of molecules, the gap in r²SCAN+rVV10 was typically 35 to 45% narrower than by G₀W₀ in our tests."], "caution": "Some of these results are doubtful; see the notes after them.", "structure": {"cell": {"a": 9.144, "c": 5.749}, "sites": [["Ga", "2a", 0, 0, 0], ["N", "2c", 0, 0.5, 0.25], ["N", "8g", 0.1613, 0.1591, 0.2965], ["O", "4f", 0, 0.5, 0.0558], ["O", "8g", 0.0357, 0.1682, 0.1781], ["O", "8g", 0.0398, 0.7776, 0.6978], ["O", "8g", 0.2025, 0.271, 0.387]], "relaxed_in": "r²SCAN+rVV10", "starting_structure": "a measured one from the Crystallography Open Database"}, "values": {"sites": {"Ga": {"Vzz_1e21_V_per_m2": -0.19, "asymmetry": 0.0, "Vzz_axis": "along c", "isotope": "69Ga", "quadrupole_coupling_size_MHz": 0.786, "highest_NQR_line_MHz": 0.393}, "N1": {"Vzz_1e21_V_per_m2": -0.122, "asymmetry": 0.0, "isotope": "14N", "quadrupole_coupling_size_MHz": 0.06, "highest_NQR_line_MHz": 0.045}, "N2": {"Vzz_1e21_V_per_m2": 1.68, "asymmetry": 0.1, "isotope": "14N", "quadrupole_coupling_size_MHz": 0.832, "highest_NQR_line_MHz": 0.644}, "O1": {"Vzz_1e21_V_per_m2": 12.8, "asymmetry": 0.07, "isotope": "17O", "quadrupole_coupling_size_MHz": 7.95, "highest_NQR_line_MHz": 2.38}, "O2": {"Vzz_1e21_V_per_m2": 22.0, "asymmetry": 0.15, "isotope": "17O", "quadrupole_coupling_size_MHz": 13.6, "highest_NQR_line_MHz": 4.08}, "O3": {"Vzz_1e21_V_per_m2": 20.2, "asymmetry": 0.98, "isotope": "17O", "quadrupole_coupling_size_MHz": 12.5, "highest_NQR_line_MHz": 3.32}, "O4": {"Vzz_1e21_V_per_m2": -20.8, "asymmetry": 0.88, "isotope": "17O", "quadrupole_coupling_size_MHz": 12.9, "highest_NQR_line_MHz": 3.47}}}, "ground_state": {"method": "r²SCAN+rVV10", "program": "dft", "energy_above_hull_meV_per_atom": 6, "magnetic_order": "none"}, "notes_on_the_results": {"notes": ["By Löwdin's projections, Ga's p orbital along the axis of Vzz holds 0.39 electrons, and the two across it 0.39 each on average. These counts move charge from anions to cations, so they compare only between sites with like neighbours, and to about 0.03 electron. In our tests an imbalance of under 0.2 electron followed the gradient poorly.", "Where the asymmetry is near 1, Vzz's sign and axis say little.", "The remaining notes are on the crystal's structure and ground state.", "Its volume ends 9% smaller than in the measured structure from which it began. The calculation leaves out thermal and zero-point expansion.", "The crystal lies 6 meV per atom above another structure of this formula, a measured one (COD 4321398) in space group C2."]}, "run_times": {"this_property": ["r²SCAN+rVV10 single point with electric field gradients (20 atoms, 160 k-points): 10 s on 16 vCPUs (AMD EPYC).", "r²SCAN+rVV10 single point (20 atoms, 160 k-points): 7 s on 16 vCPUs (AMD EPYC).", "Together these used 4.5 vCPU-minutes."]}}